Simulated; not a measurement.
{"formula": "BaSnSe2F", "space_group": "P4/nmm", "property": "optical response and colour of a metal", "method": {"name": "r²SCAN+rVV10", "program": "dft", "known_error": "In our tests on 21 metals, its reflectance near 633 nm missed the measured one by 4 percentage points in the median, but by 19 to 28 in copper, TiN and AuAl₂, and in an earlier test by 38 in VN."}, "notes": ["The spectrum is that of independent particles, without local fields or spin–orbit coupling. The free electrons' damping isn't calculated, but taken as 0.1 eV. The transitions between bands are smeared by 0.1 eV, and their lifetimes, which would smooth peaks and dips, are left out.", "A reflectance is a flat surface's at normal incidence, and the colour is that of its mirror reflection in daylight. They and ε are means over polarisations. The film is free-standing and has that mean ε, and the sunlight is AM1.5G. The sphere is far smaller than the wavelength, and a value for a range is a mean over photon energy.", "The lowest plasmon is taken as the first energy at which ε₁ rises through zero with an ε₂ under 2, or under 5 if that zero is sharp. The strongest peak of energy loss can lie far higher."], "structure": {"origin_choice": 2, "cell": {"a": 4.201, "c": 14.251}, "sites": [["Ba", "2c", 0.25, 0.25, 0.1104], ["Sn", "2c", 0.25, 0.25, 0.6098], ["Se", "2c", 0.25, 0.25, 0.3985], ["Se", "2c", 0.25, 0.25, 0.7888], ["F", "2a", 0.75, 0.25, 0]], "relaxed_in": "r²SCAN+rVV10", "starting_structure": "a calculated one from the Alexandria database"}, "values": {"unscreened_plasma_energy_of_free_electrons_eV": 2.75, "least_unscreened_plasma_energy_over_polarisations_eV": 0.07, "polarisation_of_plasmon_and_onset": "across c", "lowest_plasmon_eV": 1.05, "interband_onset_eV": 0.69, "width_of_clear_window_above_plasmon_eV": 0.0, "reflectance_percent": {"450 nm": 30, "550 nm": 30, "633 nm": 29, "650 nm": 28}, "permittivity_at_633_nm": {"ε1": 7.9, "ε2": 5.9}, "interband_ε2": {"0.5 eV": 0.12, "0.75 eV": 1.8, "1 eV": 1.8, "1.25 eV": 4.6, "1.5 eV": 6.3, "2 eV": 6.2, "3 eV": 8.9, "5 eV": 4.5}, "colour_CIELAB": {"L*": 61, "a*": 1, "b*": -1, "C*": 1}, "sunlight_absorbed_by_an_opaque_piece_percent": 67, "daylight_through_a_10_nm_film_percent": 51, "width_of_hyperbolic_range_eV": 0.63, "absorption_of_a_small_sphere_in_water_um2_per_um3": {"400 to 700 nm": 11, "700 to 1350 nm": 7.8}, "mean_interband_ε2_from_800_to_2500_nm": 3.1}, "ground_state": {"method": "r²SCAN+rVV10", "program": "dft", "energy_above_hull_meV_per_atom": 106, "magnetic_order": "none"}, "notes_on_the_results": {"notes": ["The free electrons' plasma energy is 2.75 eV (3.4 across c and 0.1 along c). The plasmon is given for light polarised across c, where the crystal conducts best. With the transitions between bands, the lowest plasmon lies at 1.05 eV, where that polarisation's ε₁ rises through zero and ε₂, with the free electrons' part, is 2.2. With such a loss a zero counts only if its width is under a fifth of its energy, and this one's width is 0.18 eV, which depends on the assumed damping. By axis, the lowest plasmons are: 1.05 eV across c and none under 8 eV along c.", "Up to 8 eV, the mean ε₂ of the transitions between bands has local peaks of 6.7 at 1.4 eV, 12 at 3.2 eV, 5.2 at 5.6 eV and 5.4 at 7.2 eV. For light polarised across c, the ε₂ of the transitions between bands first reaches 1 at 0.69 eV. It is over 1 at the plasmon, so no clear window, in which it would stay under 1, opens there.", "At 633 nm, depending on the polarisation, it reflects 32% across c and 23% along c, a contrast of 9 points.", "Between 0.5 and 5 eV, a small sphere of it in water absorbs with its most prominent peak at 0.93 eV, where its cross-section for each volume is 23 μm² per μm³ and ε is −2.9 + 2.9i for the polarisation that absorbs most. By 5 eV that cross-section has risen further, to 56. The sphere's plasmon needs ε₁ near −3.5 and a small ε₂.", "From 0.3 eV, the lowest energy that is looked at, to 0.93 eV the crystal is hyperbolic: ε₁ is negative for one polarisation and positive for another, and in both larger in size than ε₂. The loss matters least at 0.53 eV, where ε is −29 + 7.5i across c and 13 + 0.39i along c. Its upper end is set by the negative ε₁, and just beyond it ε is −2.7 + 2.8i across c."]}, "run_times": {"this_property": ["r²SCAN+rVV10 single point with independent-particle optics (10 atoms, 256 k-points, 128-point k-mesh for the optics, 144 bands, k·p interpolation between the k-points): 69 s on 4 vCPUs (AMD EPYC)."]}}